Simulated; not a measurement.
{"formula": "KV2O4(IO3)3", "space_group": "Ima2", "property": "the gap, split-off energies, and Rashba and valley splittings of an insulator", "method": {"name": "a study of the band edges with spin–orbit coupling, starting from the crystal as relaxed in r²SCAN", "program": "dft", "settings": {"functional": "r2SCAN"}, "run_in": "r²SCAN with spin–orbit coupling", "as_run": ["The DFT code calculated the crystal again in r²SCAN with spin–orbit coupling, self-consistently and with no atom moved."], "in_general": "The DFT code finds the band edges self-consistently with spin–orbit coupling, on the ground state's structure. A Rashba or other linear coefficient is half the slope at which the spins' branches part, from where time reversal joins them. In r²SCAN, split-off energies lie typically 5% under the measurements in Carrier and Wei (arXiv:cond-mat/0403409). One giant Rashba splitting matches Sakano's photoemission (arXiv:1205.3005). The gaps are too narrow. The DFT code gives the levels and spins. Our own scripts take their differences and slopes, and take the crystal field out of a split-off energy by Hopfield's model."}, "notes": ["The DFT code calculated the crystal again in r²SCAN with spin–orbit coupling, self-consistently and with no atom moved."], "structure": {"cell": {"a": 13.806, "b": 10.267, "c": 8.093}, "sites": [["K", "4b", 0.25, 0.1064, 0.0047], ["V", "8c", 0.129, 0.017, 0.4594], ["I", "4b", 0.25, 0.7199, 0.2141], ["I", "8c", 0.0113, 0.2457, 0.2268], ["O", "4a", 0, 0, 0.5043], ["O", "4b", 0.25, 0.5191, 0.8795], ["O", "4b", 0.25, 0.6525, 0.4179], ["O", "8c", 0.0408, 0.1581, 0.9037], ["O", "8c", 0.1005, 0.11, 0.2551], ["O", "8c", 0.0973, 0.6597, 0.7982], ["O", "8c", 0.1496, 0.6175, 0.1309], ["O", "8c", 0.1531, 0.141, 0.5743]], "relaxed_in": "r²SCAN", "starting_structure": "a measured one from the Crystallography Open Database"}, "values": {"band_gap_with_spin–orbit_coupling_in_r²SCAN_in_eV": 1.85, "split-off_energy_of_the_valence_edge_in_r²SCAN_in_eV": null, "spin_splitting_at_the_valence_edge_in_r²SCAN_in_meV": 5, "linear_coefficient_of_the_valence_edge's_spin_splitting_in_r²SCAN_in_eV_Å": null, "share_of_Rashba's_pattern_in_the_valence_edge's_spins_in_r²SCAN_in_%": null, "share_of_the_valence_edge's_spins_on_one_axis_in_r²SCAN_in_%": null, "overall_share_of_the_valence_edge's_spins_on_one_axis_in_r²SCAN_in_%": null, "split-off_energy_of_the_conduction_edge_in_r²SCAN_in_eV": null, "spin_splitting_at_the_conduction_edge_in_r²SCAN_in_meV": 0, "linear_coefficient_of_the_conduction_edge's_spin_splitting_in_r²SCAN_in_eV_Å": 0.03, "share_of_Rashba's_pattern_in_the_conduction_edge's_spins_in_r²SCAN_in_%": 0, "share_of_the_conduction_edge's_spins_on_one_axis_in_r²SCAN_in_%": null, "overall_share_of_the_conduction_edge's_spins_on_one_axis_in_r²SCAN_in_%": null, "valley_splitting_of_the_valence_edge_in_r²SCAN_in_meV": 0}, "notes_on_the_results": {"notes": ["Band gap with the coupling: 1.85 eV, indirect, from a point near k = (0.83, 0, 0) to the zone-boundary point k = (1, 0, 0), against 1.85 eV without it. At the conduction edge's k-point the direct gap is only 6.2 meV wider. Here k is in the reciprocal axes of the conventional cell.", "Without the coupling, neither edge is a threefold level that lies clear of the other bands, so no split-off energy is given.", "Spins at the valence edge: the band's two branches lie 4.5 meV apart. The edge lies 0.076 Å⁻¹ from the zone-boundary point k = (1, 0, 0), where time reversal makes them meet, and 6.2 meV higher than the band there. That is more than the splitting, so the edge has been moved by something else, and no linear coefficient describes it. Close to that point the band's branches part by 2αk, with α of 0.07 eV Å along [1 0 0] and next to nothing across it, which doesn't count as the edge's.", "Spins at the conduction edge: the band's two branches lie within 1 meV of each other. Near the zone-boundary point k = (1, 0, 0) they have no splitting that is linear in k, or one with a coefficient under 0.05 eV Å. The fit gives about 0.032, which is too small for this tool to resolve."]}, "run_times": {"this_calculation": ["r²SCAN+SOC single point with band energies (38 atoms, 3×3×3 k-mesh, with a search for the band edges over many further k-points): 2.3 min on 16 vCPUs (AMD EPYC)."]}}